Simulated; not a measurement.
{"material": "TaGe₂ on 4H-SiC(000-1)", "family": "contacts to silicon carbide", "design": {"semiconductor": "4H-SiC", "face": "(000-1)", "contact": "TaGe2"}, "name": "TaGe₂ on 4H-SiC(000-1)", "semiconductor": "4H-SiC", "semiconductor_face": "(000-1)", "contact": "TaGe2", "contact_structure": "CrSi₂ type", "contact_space_group": "P6_222", "spin": "none, so any magnetic order is left out", "terminating_element": null, "segregated_element": null, "method": "Periodic cells of alternating semiconductor and contact, each with two interfaces and its own orientation of the contact, which takes the strain. The learned potential PET-MAD chose each cell's endings and arrangement. Our DFT code then relaxed all but the semiconductor's middle in r²SCAN (PAW, 480 eV). A barrier joins r²SCAN's Fermi level to the bulk's HSE06 band edges through the electrostatic potential in that middle, with spin–orbit coupling in the valence edge. It is the named face's, and the interface energy is the mean of that face's and the opposite one's. The interface energy is against the bulk semiconductor and the strained contact, whose strain energy is the learned potential's, at the chemical potentials given, which are in the middle of any range that is left free, and against the pure element for any added atoms. That with no reservoir has each cell at the potentials that favour it least, of those that the two crystals allow. A relaxation has settled once its forces are under 0.12 eV/Å and the next step promises under 0.03 eV, or once they are under 0.35 eV/Å and two steps have gained under 0.03 eV.", "check_against_measurements": {"summary": "This method failed its comparison with measurements on such contacts. Against 8 published barriers of cleanly laid or reacted contacts on bare 6H-SiC, it was 0.39 eV off (root mean square), and 0.18 eV too high on average. Seven more, on oxygen-covered 3C-SiC, were 0.71 eV too low. Over all 15, the difference between two contacts was 0.51 eV off, which is worse than the 0.41 eV of predicting none, and had the right sign in only 12 of 23 pairs that differ by 0.2 eV or more. Most compounds, and interface energies, are unchecked. The calculated gaps are 0.11 to 0.14 eV under the measured ones in Hara's thesis (Kyoto University). So these values are this method's, and aren't known to be a real contact's.", "properties": {}}, "notes": ["on this polar face the barrier is rough, as the potential's slope in the semiconductor's middle is followed in a straight line to the face", "every interface is clean and at 0 K; the search lets the outer 3 to 4 Å of each crystal mix, which for a reactive metal can take up most or all of the contact, as that may be only 11 Å thick", "the search is short and can miss the lowest arrangement, and the barriers have no image lowering or band bending", "the k-mesh is shifted to leave out the zone's centre, so states at a band's very edge aren't sampled; a negative barrier means that the Fermi level lies in the band, and its size is rough", "VASP supplied the band edges' small steps from the k-mesh to the true extrema, and the spin–orbit shift", "the search could add or remove outer atoms, so the element that meets the contact needn't be the one that usually ends this face"], "electron_barrier_eV": 1.88, "hole_barrier_eV": 1.26, "hse06_band_gap_eV": 3.14, "interface_energy_J_per_m2": 2.33, "interface_energy_with_no_reservoir_J_per_m2": 2.38, "values_are": "means over the cells", "cells_without_a_result": 0, "barrier_standard_error_eV": 0.19, "barrier_standard_error_is": "from the 0.27 eV by which such a contact's cells usually scatter", "chemical_potentials_against_the_elements_eV": {"Si": -0.36, "C": -0.36, "Ta": -0.3, "Ge": -0.15}, "cells": [{"contact_face": "(0001)", "contact_strains_percent": [-5.5, -5.5], "area_angstrom2": 57.4, "formula": "C63Ge48Si63Ta22", "electron_barrier_eV": 1.82, "hole_barrier_eV": 1.31, "interface_energy_J_per_m2": 2.33, "rough_electron_barrier_at_the_opposite_face_eV": 1.34, "k_mesh": [4, 4, 1], "largest_force_eV_per_angstrom": 0.067, "relaxation_settled": true, "thickest_mixed_layer_angstrom": 0.0, "contact_atoms": 70, "contact_atoms_over_3.6_angstrom_from_the_semiconductors": 54, "structure_from_the_learned_potential": {"lattice_angstrom": [[-7.689, -2.664, 0.0], [-1.538, -7.991, 0.0], [-0.723, 1.429, 41.483]], "species": ["Ge", "Ge", "Ge", "Ge", "Ge", "Ta", "Ge", "Ta", "Ta", "Ta", "Ta", "Ge", "Ge", "Ge", "Ta", "Ge", "Ge", "Ge", "Si", "Si", "Si", "Si", "Si", "Si", "Si", "C", "C", "C", "C", "C", "C", "C", "Si", "Si", "Si", "Si", "Si", "Si", "Si", "C", "C", "C", "C", "C", "C", "C", "Si", "Si", "Si", "Si", "Si", "Si", "Si", "C", "C", "C", "C", "C", "C", "C", "Si", "Si", "Si", "Si", "Si", "Si", "Si", "C", "C", "C", "C", "C", "C", "C", "Si", "Si", "Si", "Si", "Si", "Si", "Si", "C", "C", "C", "C", "C", "C", "C", "Si", "Si", "Si", "Si", "Si", "Si", "Si", "C", "C", "C", "C", "C", "C", "C", "Si", "Si", "Si", "Si", "Si", "Si", "Si", "C", "C", "C", "C", "C", "C", "C", "Si", "Si", "Si", "Si", "Si", "Si", "Si", "C", "C", "C", "C", "C", "C", "C", "Si", "Si", "Si", "Si", "Si", "Si", "Si", "C", "C", "C", "C", "C", "C", "C", "Ge", "Ge", "Ge", "Ge", "Ge", "Ge", "Ta", "Ta", "Ta", "Ta", "Ge", "Ge", "Ge", "Ge", "Ge", "Ge", "Ge", "Ge", "Ge", "Ge", "Ge", "Ge", "Ta", "Ta", "Ta", "Ta", "Ta", "Ta", "Ge", "Ge", "Ge", "Ge", "Ge", "Ge", "Ge", "Ge", "Ge", "Ge", "Ge", "Ge", "Ta", "Ta", "Ta", "Ge", "Ge", "Ge", "Ge", "Ge", "Ge", "Ta", "Ta", "Ta"], "cartesian_positions_angstrom": [[-5.971, -4.054, -15.229], [-6.472, -6.834, -15.22], [-1.379, -4.972, -15.139], [-1.855, -7.687, -15.108], [-3.368, -3.228, -15.094], [-0.844, -2.339, -15.182], [-4.454, -8.554, -15.05], [-3.922, -5.882, -15.135], [-6.99, -9.438, -15.104], [-6.211, -5.426, -13.101], [-1.612, -6.341, -12.861], [-0.565, -0.991, -12.792], [-1.053, -3.652, -12.808], [-3.641, -4.552, -12.774], [-3.114, -1.885, -12.662], [-4.197, -7.189, -12.741], [-5.692, -2.838, -12.762], [-6.737, -8.064, -12.728], [-6.155, -5.329, -10.494], [-1.499, -2.667, -10.412], [-1.546, -7.918, -10.386], [-3.048, -5.344, -10.392], [-4.651, -2.677, -10.38], [-4.614, -7.949, -10.366], [-7.7, -8.047, -10.367], [-3.074, -1.773, -9.869], [-7.681, -4.407, -9.801], [-1.524, -4.434, -9.766], [-4.611, -4.452, -9.783], [-6.167, -7.103, -9.772], [-3.086, -7.095, -9.716], [-7.684, -9.778, -9.698], [-7.685, -4.43, -7.897], [-3.074, -1.775, -7.897], [-4.616, -4.444, -7.888], [-1.531, -4.433, -7.869], [-6.156, -7.101, -7.878], [-3.082, -7.097, -7.84], [-7.687, -9.772, -7.832], [-3.078, -3.546, -7.272], [-1.541, -0.892, -7.264], [-7.688, -6.206, -7.258], [-6.14, -8.879, -7.256], [-6.151, -3.559, -7.246], [-4.622, -6.211, -7.246], [-1.538, -6.208, -7.238], [-3.078, -3.548, -5.359], [-1.539, -0.892, -5.356], [-1.538, -6.211, -5.345], [-7.689, -6.211, -5.356], [-6.151, -3.554, -5.35], [-6.145, -8.876, -5.352], [-4.616, -6.212, -5.351], [-1.54, -4.434, -4.725], [-7.69, -4.438, -4.723], [-7.687, -9.764, -4.725], [-6.153, -7.101, -4.723], [-4.612, -4.438, -4.723], [-3.075, -1.776, -4.722], [-3.077, -7.105, -4.724], [-1.538, -4.44, -2.832], [-7.69, -4.44, -2.832], [-7.69, -9.767, -2.832], [-6.152, -7.103, -2.832], [-4.614, -4.44, -2.832], [-3.076, -1.776, -2.832], [-3.076, -7.103, -2.832], [-7.69, -7.991, -2.209], [-6.152, -5.327, -2.209], [-4.614, -2.664, -2.209], [-4.614, -7.991, -2.209], [-3.076, -5.327, -2.209], [-1.538, -2.664, -2.209], [0.0, 0.0, -2.209], [-7.69, -7.991, -0.315], [-6.152, -5.327, -0.315], [-4.614, -2.664, -0.315], [-4.614, -7.991, -0.315], [-3.076, -5.327, -0.315], [-1.538, -2.664, -0.315], [0.0, 0.0, -0.315], [-1.538, -4.44, 0.315], [-7.69, -4.44, 0.315], [-7.69, -9.767, 0.315], [-6.152, -7.103, 0.315], [-4.614, -4.44, 0.315], [-3.076, -1.776, 0.315], [-3.076, -7.103, 0.315], [-1.538, -4.44, 2.203], [-7.69, -4.44, 2.203], [-7.69, -9.767, 2.203], [-6.152, -7.103, 2.203], [-4.614, -4.44, 2.203], [-3.076, -1.776, 2.203], [-3.076, -7.103, 2.203], [-3.076, -3.552, 2.826], [-1.538, -0.888, 2.826], [-1.538, -6.215, 2.826], [-7.69, -6.215, 2.826], [-6.152, -3.552, 2.826], [-6.152, -8.879, 2.826], [-4.614, -6.215, 2.826], [-3.075, -3.553, 4.722], [-1.537, -0.888, 4.722], [-1.538, -6.216, 4.723], [-7.69, -6.216, 4.724], [-6.151, -3.551, 4.724], [-6.154, -8.881, 4.724], [-4.614, -6.218, 4.724], [-1.537, -4.441, 5.356], [-7.689, -4.438, 5.354], [-7.693, -9.767, 5.359], [-6.154, -7.106, 5.355], [-4.613, -4.442, 5.35], [-3.076, -1.777, 5.348], [-3.073, -7.104, 5.356], [-3.076, -1.778, 7.236], [-7.688, -4.442, 7.246], [-4.614, -4.445, 7.242], [-1.538, -4.445, 7.249], [-6.157, -7.108, 7.248], [-3.07, -7.105, 7.248], [-7.696, -9.769, 7.255], [-1.539, -2.666, 7.862], [-6.152, -5.331, 7.861], [-4.609, -7.991, 7.852], [-4.616, -2.666, 7.852], [-3.074, -5.33, 7.871], [-7.696, -7.996, 7.891], [-1.54, -8.001, 7.894], [-1.539, -2.656, 9.754], [-4.609, -7.995, 9.745], [-6.128, -5.328, 9.763], [-4.614, -2.686, 9.748], [-7.697, -7.995, 9.811], [-3.09, -5.312, 9.783], [-7.691, -2.678, 9.815], [-3.085, -1.76, 10.328], [-6.14, -7.126, 10.341], [-7.683, -4.466, 10.388], [-1.549, -4.425, 10.392], [-4.616, -4.438, 10.397], [-3.069, -7.105, 10.385], [-7.692, -9.774, 10.392], [-3.248, -1.962, 12.331], [-5.981, -6.939, 12.336], [-1.746, -4.062, 12.388], [-7.501, -4.85, 12.389], [-3.374, -6.749, 12.35], [-5.877, -2.17, 12.352], [-4.63, -4.452, 12.652], [-5.407, -8.452, 14.694], [-2.328, -4.882, 14.868], [-6.945, -4.036, 14.88], [-2.776, -7.649, 14.576], [-8.032, -9.259, 14.57], [-1.813, -2.227, 14.864], [-7.459, -6.689, 14.871], [-4.889, -5.83, 14.87], [-4.382, -3.083, 14.871], [-1.301, -5.836, 17.106], [-2.848, -1.353, 17.091], [-5.924, -4.948, 17.126], [-6.43, -7.566, 17.093], [-0.288, -0.42, 17.108], [-3.351, -3.971, 17.123], [-5.412, -2.234, 17.129], [-0.794, -3.128, 17.207], [-3.868, -6.684, 17.127], [-7.714, -8.008, 19.428], [-1.563, -0.908, 19.428], [-4.639, -4.459, 19.413], [-2.11, -3.558, 19.444], [-5.171, -7.107, 19.422], [-6.719, -2.671, 19.415], [-4.108, -1.813, 19.424], [-7.166, -5.361, 19.448], [-2.56, -6.249, 19.414], [-7.997, -9.35, 21.722], [-1.844, -2.247, 21.722], [-4.913, -5.806, 21.726], [-7.424, -6.672, 21.732], [-2.818, -7.55, 21.732], [-4.354, -3.12, 21.722], [-2.332, -4.903, 21.733], [-5.405, -8.453, 21.727], [-6.941, -4.013, 21.739], [-1.312, -5.812, 24.046], [-2.859, -1.382, 24.027], [-5.92, -4.939, 24.036], [-6.424, -7.547, 24.049], [-0.273, -0.436, 24.022], [-3.354, -3.985, 24.041], [-5.404, -2.236, 24.013], [-0.8, -3.13, 24.01], [-3.872, -6.681, 24.051]]}, "structure_relaxed_in_r2scan": {"lattice_angstrom": [[-7.689, -2.664, 0.0], [-1.538, -7.991, 0.0], [-0.65, 1.469, 41.555]], "species": ["Ge", "Ge", "Ge", "Ge", "Ge", "Ta", "Ge", "Ta", "Ta", "Ta", "Ta", "Ge", "Ge", "Ge", "Ta", "Ge", "Ge", "Ge", "Si", "Si", "Si", "Si", "Si", "Si", "Si", "C", "C", "C", "C", "C", "C", "C", "Si", "Si", "Si", "Si", "Si", "Si", "Si", "C", "C", "C", "C", "C", "C", "C", "Si", "Si", "Si", "Si", "Si", "Si", "Si", "C", "C", "C", "C", "C", "C", "C", "Si", "Si", "Si", "Si", "Si", "Si", "Si", "C", "C", "C", "C", "C", "C", "C", "Si", "Si", "Si", "Si", "Si", "Si", "Si", "C", "C", "C", "C", "C", "C", "C", "Si", "Si", "Si", "Si", "Si", "Si", "Si", "C", "C", "C", "C", "C", "C", "C", "Si", "Si", "Si", "Si", "Si", "Si", "Si", "C", "C", "C", "C", "C", "C", "C", "Si", "Si", "Si", "Si", "Si", "Si", "Si", "C", "C", "C", "C", "C", "C", "C", "Si", "Si", "Si", "Si", "Si", "Si", "Si", "C", "C", "C", "C", "C", "C", "C", "Ge", "Ge", "Ge", "Ge", "Ge", "Ge", "Ta", "Ta", "Ta", "Ta", "Ge", "Ge", "Ge", "Ge", "Ge", "Ge", "Ge", "Ge", "Ge", "Ge", "Ge", "Ge", "Ta", "Ta", "Ta", "Ta", "Ta", "Ta", "Ge", "Ge", "Ge", "Ge", "Ge", "Ge", "Ge", "Ge", "Ge", "Ge", "Ge", "Ge", "Ta", "Ta", "Ta", "Ge", "Ge", "Ge", "Ge", "Ge", "Ge", "Ta", "Ta", "Ta"], "cartesian_positions_angstrom": [[-6.033, -4.066, -15.253], [-6.532, -6.847, -15.251], [-1.439, -4.992, -15.16], [-1.91, -7.731, -15.131], [-3.424, -3.257, -15.106], [-0.896, -2.375, -15.284], [-4.513, -8.568, -15.017], [-3.978, -5.898, -15.188], [-7.058, -9.456, -15.14], [-6.249, -5.446, -13.137], [-1.688, -6.39, -12.896], [-0.664, -1.028, -12.864], [-1.069, -3.636, -12.846], [-3.704, -4.574, -12.794], [-3.184, -1.906, -12.6], [-4.265, -7.147, -12.662], [-5.78, -2.871, -12.739], [-6.795, -8.136, -12.719], [-6.17, -5.342, -10.522], [-1.506, -2.68, -10.427], [-1.542, -7.883, -10.417], [-3.045, -5.374, -10.409], [-4.671, -2.696, -10.368], [-4.62, -7.954, -10.343], [-7.695, -8.071, -10.377], [-3.083, -1.786, -9.866], [-7.695, -4.398, -9.823], [-1.526, -4.446, -9.781], [-4.61, -4.471, -9.793], [-6.18, -7.115, -9.769], [-3.095, -7.11, -9.688], [-7.681, -9.785, -9.674], [-7.69, -4.427, -7.914], [-3.078, -1.779, -7.884], [-4.619, -4.452, -7.898], [-1.532, -4.44, -7.879], [-6.158, -7.102, -7.882], [-3.082, -7.105, -7.831], [-7.687, -9.775, -7.828], [-3.079, -3.554, -7.276], [-1.542, -0.899, -7.256], [-7.692, -6.207, -7.266], [-6.142, -8.879, -7.248], [-6.152, -3.564, -7.249], [-4.623, -6.216, -7.243], [-1.538, -6.212, -7.231], [-3.078, -3.551, -5.364], [-1.537, -0.896, -5.355], [-1.537, -6.211, -5.344], [-7.688, -6.212, -5.362], [-6.152, -3.559, -5.355], [-6.142, -8.878, -5.351], [-4.618, -6.213, -5.352], [-1.539, -4.434, -4.726], [-7.689, -4.442, -4.721], [-7.685, -9.769, -4.725], [-6.153, -7.103, -4.722], [-4.612, -4.439, -4.723], [-3.074, -1.78, -4.721], [-3.078, -7.107, -4.725], [-1.538, -4.44, -2.832], [-7.69, -4.44, -2.832], [-7.69, -9.767, -2.832], [-6.152, -7.103, -2.832], [-4.614, -4.44, -2.832], [-3.076, -1.776, -2.832], [-3.076, -7.103, -2.832], [-7.69, -7.991, -2.209], [-6.152, -5.327, -2.209], [-4.614, -2.664, -2.209], [-4.614, -7.991, -2.209], [-3.076, -5.327, -2.209], [-1.538, -2.664, -2.209], [0.0, 0.0, -2.209], [-7.69, -7.991, -0.315], [-6.152, -5.327, -0.315], [-4.614, -2.664, -0.315], [-4.614, -7.991, -0.315], [-3.076, -5.327, -0.315], [-1.538, -2.664, -0.315], [0.0, 0.0, -0.315], [-1.538, -4.44, 0.315], [-7.69, -4.44, 0.315], [-7.69, -9.767, 0.315], [-6.152, -7.103, 0.315], [-4.614, -4.44, 0.315], [-3.076, -1.776, 0.315], [-3.076, -7.103, 0.315], [-1.538, -4.44, 2.203], [-7.69, -4.44, 2.203], [-7.69, -9.767, 2.203], [-6.152, -7.103, 2.203], [-4.614, -4.44, 2.203], [-3.076, -1.776, 2.203], [-3.076, -7.103, 2.203], [-3.076, -3.552, 2.826], [-1.538, -0.888, 2.826], [-1.538, -6.215, 2.826], [-7.69, -6.215, 2.826], [-6.152, -3.552, 2.826], [-6.152, -8.879, 2.826], [-4.614, -6.215, 2.826], [-3.077, -3.553, 4.72], [-1.539, -0.889, 4.721], [-1.54, -6.215, 4.722], [-7.69, -6.218, 4.723], [-6.154, -3.553, 4.722], [-6.156, -8.881, 4.723], [-4.613, -6.219, 4.723], [-1.539, -4.44, 5.352], [-7.692, -4.44, 5.352], [-7.696, -9.769, 5.355], [-6.154, -7.107, 5.352], [-4.615, -4.442, 5.346], [-3.078, -1.777, 5.346], [-3.074, -7.106, 5.354], [-3.083, -1.776, 7.234], [-7.69, -4.441, 7.242], [-4.618, -4.444, 7.234], [-1.541, -4.445, 7.244], [-6.159, -7.108, 7.244], [-3.071, -7.104, 7.245], [-7.699, -9.766, 7.25], [-1.543, -2.664, 7.851], [-6.154, -5.332, 7.85], [-4.61, -7.99, 7.849], [-4.623, -2.667, 7.849], [-3.08, -5.33, 7.862], [-7.699, -7.993, 7.887], [-1.54, -7.999, 7.89], [-1.545, -2.659, 9.742], [-4.621, -7.998, 9.738], [-6.129, -5.318, 9.746], [-4.621, -2.692, 9.742], [-7.707, -7.986, 9.804], [-3.104, -5.309, 9.767], [-7.697, -2.68, 9.808], [-3.093, -1.765, 10.326], [-6.144, -7.112, 10.334], [-7.684, -4.465, 10.383], [-1.566, -4.426, 10.386], [-4.623, -4.435, 10.406], [-3.078, -7.108, 10.38], [-7.7, -9.768, 10.39], [-3.228, -1.964, 12.3], [-6.0, -6.915, 12.305], [-1.746, -4.077, 12.369], [-7.518, -4.826, 12.365], [-3.36, -6.748, 12.333], [-5.891, -2.149, 12.344], [-4.62, -4.439, 12.676], [-5.39, -8.437, 14.496], [-2.327, -4.876, 14.847], [-6.912, -4.001, 14.831], [-2.773, -7.647, 14.566], [-8.006, -9.221, 14.572], [-1.767, -2.232, 14.84], [-7.473, -6.649, 14.837], [-4.887, -5.823, 14.858], [-4.352, -3.056, 14.859], [-1.288, -5.799, 17.118], [-2.833, -1.327, 17.07], [-5.921, -4.928, 17.119], [-6.408, -7.555, 17.067], [-0.263, -0.424, 17.113], [-3.323, -3.956, 17.122], [-5.405, -2.203, 17.105], [-0.776, -3.111, 17.249], [-3.837, -6.681, 17.101], [-7.702, -7.99, 19.464], [-1.54, -0.895, 19.463], [-4.623, -4.446, 19.432], [-2.102, -3.533, 19.464], [-5.156, -7.09, 19.42], [-6.697, -2.647, 19.413], [-4.086, -1.796, 19.419], [-7.142, -5.356, 19.465], [-2.547, -6.24, 19.412], [-7.98, -9.342, 21.74], [-1.831, -2.231, 21.739], [-4.896, -5.79, 21.738], [-7.408, -6.659, 21.749], [-2.806, -7.53, 21.748], [-4.343, -3.104, 21.726], [-2.309, -4.89, 21.754], [-5.392, -8.439, 21.746], [-6.93, -3.996, 21.754], [-1.302, -5.788, 24.088], [-2.86, -1.36, 24.056], [-5.913, -4.921, 24.072], [-6.395, -7.547, 24.102], [-0.247, -0.415, 24.043], [-3.333, -3.975, 24.077], [-5.377, -2.226, 24.022], [-0.785, -3.116, 24.018], [-3.87, -6.666, 24.063]]}}, {"contact_face": "(0001)", "contact_strains_percent": [-5.5, -5.5], "area_angstrom2": 57.4, "formula": "C63Ge47Si63Ta23", "electron_barrier_eV": 1.94, "hole_barrier_eV": 1.2, "interface_energy_J_per_m2": 2.34, "rough_electron_barrier_at_the_opposite_face_eV": 1.36, "k_mesh": [4, 4, 1], "largest_force_eV_per_angstrom": 0.105, "relaxation_settled": true, "thickest_mixed_layer_angstrom": 0.0, "contact_atoms": 70, "contact_atoms_over_3.6_angstrom_from_the_semiconductors": 54, "structure_from_the_learned_potential": {"lattice_angstrom": [[6.152, 5.327, 0.0], [-7.689, 2.664, 0.0], [-0.493, 2.423, 41.507]], "species": ["Ge", "Ge", "Ge", "Ge", "Ge", "Ta", "Ge", "Ta", "Ta", "Ta", "Ta", "Ge", "Ge", "Ta", "Ge", "Ge", "Ge", "Ge", "Si", "Si", "Si", "Si", "Si", "Si", "Si", "C", "C", "C", "C", "C", "C", "C", "Si", "Si", "Si", "Si", "Si", "Si", "Si", "C", "C", "C", "C", "C", "C", "C", "Si", "Si", "Si", "Si", "Si", "Si", "Si", "C", "C", "C", "C", "C", "C", "C", "Si", "Si", "Si", "Si", "Si", "Si", "Si", "C", "C", "C", "C", "C", "C", "C", "Si", "Si", "Si", "Si", "Si", "Si", "Si", "C", "C", "C", "C", "C", "C", "C", "Si", "Si", "Si", "Si", "Si", "Si", "Si", "C", "C", "C", "C", "C", "C", "C", "Si", "Si", "Si", "Si", "Si", "Si", "Si", "C", "C", "C", "C", "C", "C", "C", "Si", "Si", "Si", "Si", "Si", "Si", "Si", "C", "C", "C", "C", "C", "C", "C", "Si", "Si", "Si", "Si", "Si", "Si", "Si", "C", "C", "C", "C", "C", "C", "C", "Ge", "Ge", "Ge", "Ge", "Ge", "Ta", "Ta", "Ta", "Ta", "Ge", "Ta", "Ge", "Ge", "Ge", "Ge", "Ge", "Ge", "Ge", "Ge", "Ta", "Ta", "Ta", "Ge", "Ge", "Ge", "Ge", "Ge", "Ge", "Ta", "Ta", "Ta", "Ge", "Ge", "Ge", "Ge", "Ge", "Ge", "Ge", "Ge", "Ge", "Ta", "Ta", "Ta", "Ge", "Ge", "Ge", "Ta", "Ta", "Ta", "Ge", "Ge", "Ge"], "cartesian_positions_angstrom": [[-1.744, 3.937, -15.226], [-1.176, 1.172, -15.225], [-6.351, 3.006, -15.141], [0.375, 5.638, -15.116], [-4.26, 4.779, -15.087], [0.854, 2.991, -15.182], [2.869, 4.76, -15.06], [-3.761, 2.104, -15.136], [-2.235, 6.549, -15.109], [-1.472, 2.566, -13.103], [0.075, 6.978, -12.861], [0.567, 4.331, -12.797], [1.064, 1.675, -12.809], [3.125, 3.444, -12.659], [-4.039, 3.44, -12.778], [2.671, 6.129, -12.742], [-1.977, 5.162, -12.766], [5.203, 5.255, -12.735], [-1.532, 2.662, -10.495], [1.5, 2.66, -10.415], [0.01, 5.4, -10.39], [-4.641, 2.646, -10.394], [-3.037, 5.314, -10.384], [3.078, 5.374, -10.37], [-1.522, 7.935, -10.369], [3.075, 3.557, -9.875], [-0.006, 3.583, -9.802], [-6.163, 3.558, -9.767], [-3.078, 3.54, -9.787], [-1.519, 0.887, -9.774], [1.55, 6.223, -9.717], [-1.542, 6.203, -9.701], [-0.004, 3.562, -7.898], [3.075, 3.553, -7.899], [-3.073, 3.548, -7.89], [-6.157, 3.559, -7.868], [-1.532, 0.892, -7.88], [1.545, 6.221, -7.841], [-1.54, 6.211, -7.834], [-4.612, 4.447, -7.272], [1.542, 4.434, -7.265], [-0.001, 1.786, -7.259], [4.602, 4.441, -7.258], [-1.539, 4.433, -7.248], [-3.068, 1.781, -7.248], [-0.0, 7.111, -7.238], [-0.001, 1.78, -5.357], [1.539, 4.436, -5.357], [-4.611, 4.444, -5.359], [4.608, 4.442, -5.353], [-3.072, 1.78, -5.352], [-1.538, 4.437, -5.352], [0.001, 7.108, -5.345], [-6.15, 3.558, -4.726], [3.075, 3.552, -4.724], [-3.077, 3.554, -4.724], [-1.54, 6.217, -4.726], [-1.536, 0.889, -4.724], [0.001, 3.553, -4.724], [1.54, 6.214, -4.726], [-6.152, 3.552, -2.832], [3.076, 3.552, -2.832], [-3.076, 3.552, -2.832], [-1.538, 6.215, -2.832], [-1.538, 0.888, -2.832], [0.0, 3.552, -2.832], [1.538, 6.215, -2.832], [-4.614, 2.664, -2.209], [-3.076, 5.327, -2.209], [-1.538, 2.664, -2.209], [0.0, 5.327, -2.209], [0.0, 0.0, -2.209], [1.538, 2.664, -2.209], [3.076, 5.327, -2.209], [-4.614, 2.664, -0.315], [-3.076, 5.327, -0.315], [-1.538, 2.664, -0.315], [0.0, 5.327, -0.315], [0.0, 0.0, -0.315], [1.538, 2.664, -0.315], [3.076, 5.327, -0.315], [-6.152, 3.552, 0.315], [3.076, 3.552, 0.315], [-3.076, 3.552, 0.315], [-1.538, 6.215, 0.315], [-1.538, 0.888, 0.315], [0.0, 3.552, 0.315], [1.538, 6.215, 0.315], [-6.152, 3.552, 2.203], [3.076, 3.552, 2.203], [-3.076, 3.552, 2.203], [-1.538, 6.215, 2.203], [-1.538, 0.888, 2.203], [0.0, 3.552, 2.203], [1.538, 6.215, 2.203], [0.0, 1.776, 2.826], [1.538, 4.44, 2.826], [-4.614, 4.44, 2.826], [4.614, 4.44, 2.826], [-3.076, 1.776, 2.826], [-1.538, 4.44, 2.826], [0.0, 7.103, 2.826], [-0.0, 1.777, 4.724], [1.537, 4.439, 4.725], [-4.613, 4.438, 4.723], [4.615, 4.439, 4.726], [-3.076, 1.774, 4.724], [-1.537, 4.438, 4.726], [-0.001, 7.104, 4.723], [-6.152, 3.552, 5.353], [3.075, 3.549, 5.351], [-3.076, 3.548, 5.353], [-1.535, 6.212, 5.356], [-1.537, 0.888, 5.351], [0.0, 3.552, 5.359], [1.534, 6.215, 5.354], [-6.154, 3.551, 7.245], [-3.072, 3.546, 7.248], [1.531, 6.213, 7.247], [-1.532, 6.21, 7.25], [3.072, 3.546, 7.243], [-1.535, 0.891, 7.244], [-0.001, 3.55, 7.259], [-4.617, 2.662, 7.869], [-7.688, 2.659, 7.86], [-3.075, 5.324, 7.856], [3.073, 5.328, 7.841], [-1.534, 2.663, 7.875], [0.003, 5.323, 7.897], [1.533, 2.659, 7.879], [-4.612, 2.668, 9.769], [6.131, 5.324, 9.76], [-3.077, 5.32, 9.754], [3.096, 5.335, 9.734], [-1.524, 2.645, 9.798], [-0.0, 5.308, 9.823], [1.52, 2.67, 9.793], [-3.082, 3.56, 10.344], [-1.541, 6.203, 10.365], [-6.149, 3.541, 10.368], [1.548, 6.219, 10.371], [-1.544, 0.869, 10.372], [3.07, 3.549, 10.311], [0.0, 3.549, 10.462], [-2.877, 3.295, 12.349], [-1.755, 6.408, 12.372], [1.946, 6.232, 12.359], [-6.51, 3.566, 12.328], [3.134, 3.906, 12.286], [-1.461, 0.883, 12.61], [-0.198, 3.303, 12.637], [-1.906, 4.953, 14.751], [2.662, 5.895, 14.974], [3.189, 3.124, 14.689], [1.096, 1.405, 14.896], [-1.472, 2.313, 14.834], [-4.077, 3.237, 14.732], [0.122, 6.752, 14.704], [5.198, 4.908, 14.893], [0.711, 4.136, 14.881], [-0.667, 4.517, 17.092], [-5.262, 3.622, 17.145], [3.961, 5.368, 17.167], [-1.195, 7.206, 17.188], [1.899, 3.637, 17.166], [-2.717, 2.754, 17.148], [1.332, 6.364, 17.149], [-3.237, 5.428, 17.095], [-0.174, 1.909, 17.151], [-2.241, 6.299, 19.448], [0.837, 2.761, 19.447], [-3.774, 1.867, 19.432], [0.35, 5.415, 19.443], [-4.258, 4.529, 19.456], [-1.184, 0.978, 19.446], [2.946, 4.521, 19.451], [-1.668, 3.638, 19.448], [-6.278, 2.755, 19.453], [0.592, 4.066, 21.747], [-4.022, 3.178, 21.745], [5.205, 4.954, 21.745], [0.123, 6.768, 21.746], [3.195, 3.221, 21.752], [-1.415, 2.329, 21.748], [2.662, 5.862, 21.743], [-1.952, 4.975, 21.764], [1.126, 1.426, 21.754], [-0.666, 4.499, 24.047], [-5.272, 3.608, 24.061], [3.945, 5.395, 24.063], [-1.178, 7.199, 24.041], [1.893, 3.643, 24.054], [-2.723, 2.746, 24.038], [1.385, 6.34, 24.051], [-3.246, 5.447, 24.058], [-0.157, 1.885, 24.066]]}, "structure_relaxed_in_r2scan": {"lattice_angstrom": [[6.152, 5.327, 0.0], [-7.689, 2.664, 0.0], [-0.595, 2.268, 41.574]], "species": ["Ge", "Ge", "Ge", "Ge", "Ge", "Ta", "Ge", "Ta", "Ta", "Ta", "Ta", "Ge", "Ge", "Ta", "Ge", "Ge", "Ge", "Ge", "Si", "Si", "Si", "Si", "Si", "Si", "Si", "C", "C", "C", "C", "C", "C", "C", "Si", "Si", "Si", "Si", "Si", "Si", "Si", "C", "C", "C", "C", "C", "C", "C", "Si", "Si", "Si", "Si", "Si", "Si", "Si", "C", "C", "C", "C", "C", "C", "C", "Si", "Si", "Si", "Si", "Si", "Si", "Si", "C", "C", "C", "C", "C", "C", "C", "Si", "Si", "Si", "Si", "Si", "Si", "Si", "C", "C", "C", "C", "C", "C", "C", "Si", "Si", "Si", "Si", "Si", "Si", "Si", "C", "C", "C", "C", "C", "C", "C", "Si", "Si", "Si", "Si", "Si", "Si", "Si", "C", "C", "C", "C", "C", "C", "C", "Si", "Si", "Si", "Si", "Si", "Si", "Si", "C", "C", "C", "C", "C", "C", "C", "Si", "Si", "Si", "Si", "Si", "Si", "Si", "C", "C", "C", "C", "C", "C", "C", "Ge", "Ge", "Ge", "Ge", "Ge", "Ta", "Ta", "Ta", "Ta", "Ge", "Ta", "Ge", "Ge", "Ge", "Ge", "Ge", "Ge", "Ge", "Ge", "Ta", "Ta", "Ta", "Ge", "Ge", "Ge", "Ge", "Ge", "Ge", "Ta", "Ta", "Ta", "Ge", "Ge", "Ge", "Ge", "Ge", "Ge", "Ge", "Ge", "Ge", "Ta", "Ta", "Ta", "Ge", "Ge", "Ge", "Ta", "Ta", "Ta", "Ge", "Ge", "Ge"], "cartesian_positions_angstrom": [[-1.727, 4.015, -15.264], [-1.175, 1.26, -15.259], [-6.329, 3.098, -15.172], [0.389, 5.723, -15.114], [-4.253, 4.881, -15.134], [0.87, 3.085, -15.233], [2.901, 4.852, -15.022], [-3.752, 2.205, -15.245], [-2.222, 6.634, -15.122], [-1.459, 2.649, -13.132], [0.12, 7.088, -12.879], [0.599, 4.396, -12.79], [1.057, 1.782, -12.827], [3.128, 3.542, -12.504], [-4.023, 3.535, -12.852], [2.688, 6.309, -12.712], [-1.96, 5.249, -12.768], [5.226, 5.319, -12.729], [-1.522, 2.652, -10.52], [1.485, 2.649, -10.4], [0.014, 5.425, -10.399], [-4.661, 2.61, -10.422], [-3.021, 5.296, -10.376], [3.079, 5.354, -10.358], [-1.526, 7.923, -10.383], [3.079, 3.532, -9.871], [-0.009, 3.593, -9.793], [-6.166, 3.547, -9.761], [-3.09, 3.52, -9.808], [-1.517, 0.876, -9.774], [1.56, 6.204, -9.691], [-1.546, 6.199, -9.683], [-0.005, 3.564, -7.896], [3.076, 3.548, -7.887], [-3.077, 3.543, -7.902], [-6.156, 3.552, -7.867], [-1.535, 0.891, -7.887], [1.546, 6.212, -7.833], [-1.542, 6.21, -7.829], [-4.611, 4.441, -7.27], [1.542, 4.428, -7.252], [-0.002, 1.782, -7.26], [4.6, 4.442, -7.252], [-1.543, 4.43, -7.247], [-3.068, 1.78, -7.245], [0.001, 7.105, -7.23], [-0.001, 1.781, -5.359], [1.541, 4.434, -5.351], [-4.613, 4.443, -5.359], [4.606, 4.442, -5.351], [-3.071, 1.781, -5.352], [-1.54, 4.434, -5.352], [0.001, 7.106, -5.343], [-6.152, 3.556, -4.726], [3.076, 3.55, -4.721], [-3.08, 3.554, -4.723], [-1.541, 6.215, -4.726], [-1.536, 0.89, -4.724], [0.001, 3.553, -4.723], [1.541, 6.214, -4.724], [-6.152, 3.552, -2.832], [3.076, 3.552, -2.832], [-3.076, 3.552, -2.832], [-1.538, 6.215, -2.832], [-1.538, 0.888, -2.832], [0.0, 3.552, -2.832], [1.538, 6.215, -2.832], [-4.614, 2.664, -2.209], [-3.076, 5.327, -2.209], [-1.538, 2.664, -2.209], [0.0, 5.327, -2.209], [0.0, 0.0, -2.209], [1.538, 2.664, -2.209], [3.076, 5.327, -2.209], [-4.614, 2.664, -0.315], [-3.076, 5.327, -0.315], [-1.538, 2.664, -0.315], [0.0, 5.327, -0.315], [0.0, 0.0, -0.315], [1.538, 2.664, -0.315], [3.076, 5.327, -0.315], [-6.152, 3.552, 0.315], [3.076, 3.552, 0.315], [-3.076, 3.552, 0.315], [-1.538, 6.215, 0.315], [-1.538, 0.888, 0.315], [0.0, 3.552, 0.315], [1.538, 6.215, 0.315], [-6.152, 3.552, 2.203], [3.076, 3.552, 2.203], [-3.076, 3.552, 2.203], [-1.538, 6.215, 2.203], [-1.538, 0.888, 2.203], [0.0, 3.552, 2.203], [1.538, 6.215, 2.203], [0.0, 1.776, 2.826], [1.538, 4.44, 2.826], [-4.614, 4.44, 2.826], [4.614, 4.44, 2.826], [-3.076, 1.776, 2.826], [-1.538, 4.44, 2.826], [0.0, 7.103, 2.826], [0.003, 1.778, 4.722], [1.538, 4.444, 4.723], [-4.613, 4.44, 4.722], [4.613, 4.438, 4.726], [-3.073, 1.777, 4.723], [-1.533, 4.436, 4.724], [-0.002, 7.105, 4.722], [-6.15, 3.554, 5.355], [3.071, 3.55, 5.352], [-3.074, 3.554, 5.353], [-1.536, 6.212, 5.351], [-1.534, 0.889, 5.35], [0.007, 3.551, 5.356], [1.536, 6.221, 5.351], [-6.153, 3.556, 7.246], [-3.065, 3.554, 7.244], [1.536, 6.209, 7.241], [-1.53, 6.209, 7.244], [3.068, 3.552, 7.243], [-1.534, 0.89, 7.239], [0.004, 3.553, 7.253], [-4.612, 2.664, 7.848], [-7.687, 2.657, 7.853], [-3.081, 5.337, 7.855], [3.077, 5.327, 7.852], [-1.529, 2.663, 7.866], [0.008, 5.323, 7.889], [1.537, 2.663, 7.892], [-4.612, 2.672, 9.736], [6.134, 5.332, 9.745], [-3.07, 5.326, 9.746], [3.097, 5.348, 9.743], [-1.515, 2.648, 9.778], [0.012, 5.307, 9.806], [1.523, 2.67, 9.817], [-3.075, 3.565, 10.312], [-1.532, 6.204, 10.345], [-6.149, 3.539, 10.372], [1.559, 6.229, 10.365], [-1.535, 0.875, 10.382], [3.071, 3.566, 10.374], [0.004, 3.552, 10.469], [-2.908, 3.274, 12.277], [-1.592, 6.403, 12.329], [1.837, 6.465, 12.341], [-6.437, 3.363, 12.342], [3.41, 3.91, 12.312], [-1.461, 0.888, 12.62], [-0.288, 3.26, 12.616], [-1.994, 4.899, 14.611], [2.581, 5.816, 14.863], [3.091, 3.047, 14.622], [1.019, 1.378, 14.883], [-1.582, 2.279, 14.818], [-4.15, 3.163, 14.737], [0.021, 6.72, 14.82], [5.141, 4.873, 14.879], [0.639, 4.101, 14.804], [-0.757, 4.461, 17.044], [-5.347, 3.573, 17.14], [3.865, 5.313, 17.116], [-1.275, 7.139, 17.209], [1.82, 3.572, 17.142], [-2.804, 2.699, 17.158], [1.275, 6.305, 17.121], [-3.32, 5.364, 17.067], [-0.257, 1.851, 17.121], [-2.329, 6.232, 19.449], [0.744, 2.702, 19.433], [-3.863, 1.81, 19.434], [0.263, 5.352, 19.436], [-4.352, 4.471, 19.478], [-1.277, 0.919, 19.432], [2.86, 4.464, 19.427], [-1.757, 3.587, 19.441], [-6.367, 2.696, 19.455], [0.501, 4.014, 21.754], [-4.114, 3.126, 21.762], [5.117, 4.908, 21.759], [0.039, 6.695, 21.762], [3.112, 3.155, 21.766], [-1.498, 2.258, 21.752], [2.574, 5.798, 21.732], [-2.039, 4.91, 21.778], [1.044, 1.369, 21.754], [-0.748, 4.432, 24.079], [-5.373, 3.544, 24.076], [3.848, 5.349, 24.088], [-1.261, 7.134, 24.045], [1.804, 3.58, 24.036], [-2.816, 2.7, 24.008], [1.317, 6.287, 24.079], [-3.327, 5.402, 24.073], [-0.249, 1.828, 24.104]]}}], "notes_on_the_results": {"notes": ["the search could add or remove atoms at the chemical potentials given, as if from a reservoir, and the interface energy includes what that gained; had the two crystals been their only source, with pure elements left over, the same cells would give 2.38 J/m², or less if those elements reacted in turn"]}, "run_times": ["structure search with the learned potential PET-MAD, 2 runs (196 atoms): 1,068 to 1,176 s each on 16 vCPUs (AMD EPYC).", "r²SCAN relaxation in our DFT code, 2 runs (196 atoms): 438 to 762 s each on 16 vCPUs (AMD EPYC, Intel Xeon).", "r²SCAN single point in our DFT code (196 atoms): 1,134 s on 16 vCPUs (Intel Xeon).", "r²SCAN single point in our DFT code (196 atoms): 199 s on 16 vCPUs (AMD EPYC)."]}